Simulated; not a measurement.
{"material": "amorphous Zr₀.₇Ta₀.₃O₂.₁₅ on 4H-SiC", "family": "amorphous insulators on GaN and silicon carbide", "design": {"channel": "4H-SiC", "host": "Zr", "guest": "Ta", "share": 0.3, "nitrogen": 0}, "what": "one periodic stack of partly crystallised Zr₀.₇Ta₀.₃O₂.₁₅ and 4H-SiC(0001), with two interfaces", "formula": "Ta8Zr19C120H24O70Si120", "method": "Quenched from the melt with the learned potential PET-MAD, and partly relaxed in r²SCAN with the channel's inner planes held. The barriers use this stack's line-up, HSE06 edges for the channel, and dielectric-dependent PBE0 edges for the vibrating glass. The channel is two mirrored halves, whose backs are capped with hydrogen and face each other across a gap.", "check_against_measurements": {"summary": "Barriers for holes were compared with 18 photoemission values from three groups, mostly of simple oxides on GaN. A change of insulator within one group's values was 0.63 eV off, against 1.03 eV for predicting no change, but among the metal oxides alone it was hardly better than predicting no change. Barriers for electrons failed the same check (1.6 eV off, no better than no change), and oxynitrides, the interface's own dipole and the other properties are unchecked.", "properties": {"barrier for holes": {"bar": "missed, with an error in a change of 0.63 eV, where 0.5 was allowed and predicting no change gives 1.03", "least_change_taken_as_resolved": "0.65 eV"}}, "failed": {"barrier for electrons": "an error in a change of 1.63 eV, against a bar of 0.50 and 1.60 for predicting no change"}}, "known_limit": "Against 12 measured cases on GaN and SiC, ten of this method's conduction edges were within about 0.8 eV, as often high as low. MgO's was about 3 eV too low, and that of an oxide of Al and Ti 1.5 eV too high. So a change in the barrier for electrons between insulators was no better than predicting none.", "caveats": ["By our own rule, a cell is partly crystallised if its cations' strongest Bragg peak is over half a perfect crystal's. Glassy ones have 0.15 to 0.4 of it, and some lie between.", "The hybrid's gaps of these glasses can miss those of real films by about 2 eV either way. Silica's is 9.9 eV against a measured 8.9 (Afanas'ev and Stesmans, 2000), and MgO's barriers on GaN are 2.3 eV for holes and 0.1 for electrons, against a measured 1.2 and 2.8 (Supardan and colleagues, 2019)."], "quench_ps": 13.8, "partly_crystallised": true, "strongest_bragg_peak_of_the_cations": 0.615, "barriers_ev": {"electrons": 0.556, "holes": 1.925}, "r2scan_gap_at_one_k_point_ev": 2.725, "largest_force_left_ev_angstrom": 0.101, "structure_from_learned_potential": {"lattice_angstrom": [[9.228, 5.328, 0.0], [-9.228, 5.328, 0.0], [0.0, 0.0, 43.575]], "sites_fractional": [["Si", 0.998, 0.4974, 0.6276], ["Si", 0.1631, 0.8338, 0.6292], ["Si", 0.002, 0.0025, 0.6305], ["Si", 0.1651, 0.3338, 0.6288], ["Si", 0.3329, 0.6679, 0.6299], ["Si", 0.3314, 0.1665, 0.6305], ["Si", 0.4979, 0.5029, 0.6295], ["Si", 0.6625, 0.8346, 0.6296], ["Si", 0.5013, 0.0053, 0.63], ["Si", 0.6666, 0.3372, 0.629], ["Si", 0.8324, 0.6681, 0.6287], ["Si", 0.8321, 0.1665, 0.6291], ["C", 0.1659, 0.6678, 0.6153], ["C", 0.3321, 0.0003, 0.6157], ["C", 0.1669, 0.1672, 0.6151], ["C", 0.3316, 0.5013, 0.6147], ["C", 0.4979, 0.8364, 0.615], ["C", 0.4974, 0.3345, 0.6156], ["C", 0.6654, 0.6687, 0.6153], ["C", 0.8331, 0.9995, 0.6157], ["C", 0.6672, 0.1695, 0.6148], ["C", 0.8327, 0.5016, 0.6141], ["C", 0.999, 0.8358, 0.6148], ["C", 0.998, 0.3317, 0.6141], ["Si", 0.1669, 0.6672, 0.5714], ["Si", 0.3331, 1.0, 0.5717], ["Si", 0.1669, 0.1666, 0.5715], ["Si", 0.3331, 0.5002, 0.5714], ["Si", 0.4995, 0.834, 0.5715], ["Si", 0.499, 0.3334, 0.5717], ["Si", 0.6664, 0.6671, 0.5715], ["Si", 0.8334, 0.9997, 0.5717], ["Si", 0.6669, 0.1671, 0.5713], ["Si", 0.8329, 0.5001, 0.571], ["Si", 0.9999, 0.8341, 0.5713], ["Si", 0.9993, 0.3327, 0.571], ["C", 0.1667, 0.5, 0.5568], ["C", 0.3333, 0.8333, 0.5568], ["C", 0.1667, 1.0, 0.5568], ["C", 0.3333, 0.3333, 0.5568], ["C", 0.5, 0.6667, 0.5568], ["C", 0.5, 0.1667, 0.5568], ["C", 0.6667, 0.5, 0.5568], ["C", 0.8333, 0.8333, 0.5568], ["C", 0.6667, 1.0, 0.5568], ["C", 0.8333, 0.3333, 0.5568], ["C", 0.0, 0.6667, 0.5568], ["C", 0.0, 0.1667, 0.5568], ["Si", 0.1667, 0.5, 0.5133], ["Si", 0.3333, 0.8333, 0.5133], ["Si", 0.1667, 1.0, 0.5133], ["Si", 0.3333, 0.3333, 0.5133], ["Si", 0.5, 0.6667, 0.5133], ["Si", 0.5, 0.1667, 0.5133], ["Si", 0.6667, 0.5, 0.5133], ["Si", 0.8333, 0.8333, 0.5133], ["Si", 0.6667, 1.0, 0.5133], ["Si", 0.8333, 0.3333, 0.5133], ["Si", 0.0, 0.6667, 0.5133], ["Si", 0.0, 0.1667, 0.5133], ["C", 0.1667, 0.6667, 0.4989], ["C", 0.3333, 0.0, 0.4989], ["C", 0.1667, 0.1667, 0.4989], ["C", 0.3333, 0.5, 0.4989], ["C", 0.5, 0.8333, 0.4989], ["C", 0.5, 0.3333, 0.4989], ["C", 0.6667, 0.6667, 0.4989], ["C", 0.8333, 0.0, 0.4989], ["C", 0.6667, 0.1667, 0.4989], ["C", 0.8333, 0.5, 0.4989], ["C", 0.0, 0.8333, 0.4989], ["C", 0.0, 0.3333, 0.4989], ["Si", 0.1667, 0.6667, 0.4555], ["Si", 0.3333, 0.0, 0.4555], ["Si", 0.1667, 0.1667, 0.4555], ["Si", 0.3333, 0.5, 0.4555], ["Si", 0.5, 0.8333, 0.4555], ["Si", 0.5, 0.3333, 0.4555], ["Si", 0.6667, 0.6667, 0.4555], ["Si", 0.8333, 0.0, 0.4555], ["Si", 0.6667, 0.1667, 0.4555], ["Si", 0.8333, 0.5, 0.4555], ["Si", 0.0, 0.8333, 0.4555], ["Si", 0.0, 0.3333, 0.4555], ["C", 1.0, 0.5, 0.4412], ["C", 0.1667, 0.8333, 0.4412], ["C", 0.0, 0.0, 0.4412], ["C", 0.1667, 0.3333, 0.4412], ["C", 0.3333, 0.6667, 0.4412], ["C", 0.3333, 0.1667, 0.4412], ["C", 0.5, 0.5, 0.4412], ["C", 0.6667, 0.8333, 0.4412], ["C", 0.5, 1.0, 0.4412], ["C", 0.6667, 0.3333, 0.4412], ["C", 0.8333, 0.6667, 0.4412], ["C", 0.8333, 0.1667, 0.4412], ["Si", 1.0, 0.5, 0.3978], ["Si", 0.1667, 0.8333, 0.3978], ["Si", 0.0, 0.0, 0.3978], ["Si", 0.1667, 0.3333, 0.3978], ["Si", 0.3333, 0.6667, 0.3978], ["Si", 0.3333, 0.1667, 0.3978], ["Si", 0.5, 0.5, 0.3978], ["Si", 0.6667, 0.8333, 0.3978], ["Si", 0.5, 1.0, 0.3978], ["Si", 0.6667, 0.3333, 0.3978], ["Si", 0.8333, 0.6667, 0.3978], ["Si", 0.8333, 0.1667, 0.3978], ["C", 0.1667, 0.6667, 0.3833], ["C", 0.3333, 0.0, 0.3833], ["C", 0.1667, 0.1667, 0.3833], ["C", 0.3333, 0.5, 0.3833], ["C", 0.5, 0.8333, 0.3833], ["C", 0.5, 0.3333, 0.3833], ["C", 0.6667, 0.6667, 0.3833], ["C", 0.8333, 0.0, 0.3833], ["C", 0.6667, 0.1667, 0.3833], ["C", 0.8333, 0.5, 0.3833], ["C", 0.0, 0.8333, 0.3833], ["C", 0.0, 0.3333, 0.3833], ["H", 0.1667, 0.6667, 0.3587], ["H", 0.3333, 0.0, 0.3587], ["H", 0.1667, 0.1667, 0.3587], ["H", 0.3333, 0.5, 0.3587], ["H", 0.5, 0.8333, 0.3587], ["H", 0.5, 0.3333, 0.3587], ["H", 0.6667, 0.6667, 0.3587], ["H", 0.8333, 0.0, 0.3587], ["H", 0.6667, 0.1667, 0.3587], ["H", 0.8333, 0.5, 0.3587], ["H", 0.0, 0.8333, 0.3587], ["H", 0.0, 0.3333, 0.3587], ["Si", 0.0032, 0.5001, 0.9969], ["Si", 0.1672, 0.8395, 0.9999], ["Si", 0.9977, 0.0025, 0.0001], ["Si", 0.1692, 0.3383, 0.9984], ["Si", 0.3368, 0.6714, 0.0007], ["Si", 0.3384, 0.1725, 0.9985], ["Si", 0.5045, 0.504, 0.0006], ["Si", 0.6668, 0.8376, 0.9991], ["Si", 0.4974, 0.0024, 0.0], ["Si", 0.6688, 0.3383, 0.9996], ["Si", 0.8379, 0.6715, 1.0], ["Si", 0.8331, 0.1699, 0.0015], ["C", 0.1669, 0.6702, 0.0128], ["C", 0.3329, 0.004, 0.0145], ["C", 0.1685, 0.1696, 0.0126], ["C", 0.3359, 0.5029, 0.0144], ["C", 0.5027, 0.8386, 0.0146], ["C", 0.5017, 0.3368, 0.0145], ["C", 0.6703, 0.6721, 0.0139], ["C", 0.8323, 0.002, 0.0147], ["C", 0.6655, 0.1694, 0.0141], ["C", 0.8378, 0.5037, 0.0132], ["C", 0.0017, 0.8379, 0.0148], ["C", 0.0018, 0.336, 0.0141], ["Si", 0.1661, 0.667, 0.057], ["Si", 0.333, 0.0007, 0.0577], ["Si", 0.1672, 0.1673, 0.0569], ["Si", 0.3335, 0.5001, 0.0576], ["Si", 0.5008, 0.8344, 0.0578], ["Si", 0.4999, 0.3336, 0.0577], ["Si", 0.6673, 0.6678, 0.0576], ["Si", 0.8329, 1.0, 0.0579], ["Si", 0.6662, 0.1671, 0.0576], ["Si", 0.8345, 0.5006, 0.0571], ["Si", 0.0005, 0.8341, 0.0579], ["Si", 0.0006, 0.3342, 0.0574], ["C", 0.1667, 0.5, 0.0721], ["C", 0.3333, 0.8333, 0.0721], ["C", 0.1667, 1.0, 0.0721], ["C", 0.3333, 0.3333, 0.0721], ["C", 0.5, 0.6667, 0.0721], ["C", 0.5, 0.1667, 0.0721], ["C", 0.6667, 0.5, 0.0721], ["C", 0.8333, 0.8333, 0.0721], ["C", 0.6667, 1.0, 0.0721], ["C", 0.8333, 0.3333, 0.0721], ["C", 0.0, 0.6667, 0.0721], ["C", 0.0, 0.1667, 0.0721], ["Si", 0.1667, 0.5, 0.1156], ["Si", 0.3333, 0.8333, 0.1156], ["Si", 0.1667, 1.0, 0.1156], ["Si", 0.3333, 0.3333, 0.1156], ["Si", 0.5, 0.6667, 0.1156], ["Si", 0.5, 0.1667, 0.1156], ["Si", 0.6667, 0.5, 0.1156], ["Si", 0.8333, 0.8333, 0.1156], ["Si", 0.6667, 1.0, 0.1156], ["Si", 0.8333, 0.3333, 0.1156], ["Si", 0.0, 0.6667, 0.1156], ["Si", 0.0, 0.1667, 0.1156], ["C", 0.1667, 0.6667, 0.13], ["C", 0.3333, 0.0, 0.13], ["C", 0.1667, 0.1667, 0.13], ["C", 0.3333, 0.5, 0.13], ["C", 0.5, 0.8333, 0.13], ["C", 0.5, 0.3333, 0.13], ["C", 0.6667, 0.6667, 0.13], ["C", 0.8333, 0.0, 0.13], ["C", 0.6667, 0.1667, 0.13], ["C", 0.8333, 0.5, 0.13], ["C", 0.0, 0.8333, 0.13], ["C", 0.0, 0.3333, 0.13], ["Si", 0.1667, 0.6667, 0.1734], ["Si", 0.3333, 0.0, 0.1734], ["Si", 0.1667, 0.1667, 0.1734], ["Si", 0.3333, 0.5, 0.1734], ["Si", 0.5, 0.8333, 0.1734], ["Si", 0.5, 0.3333, 0.1734], ["Si", 0.6667, 0.6667, 0.1734], ["Si", 0.8333, 0.0, 0.1734], ["Si", 0.6667, 0.1667, 0.1734], ["Si", 0.8333, 0.5, 0.1734], ["Si", 0.0, 0.8333, 0.1734], ["Si", 0.0, 0.3333, 0.1734], ["C", 1.0, 0.5, 0.1877], ["C", 0.1667, 0.8333, 0.1877], ["C", 0.0, 0.0, 0.1877], ["C", 0.1667, 0.3333, 0.1877], ["C", 0.3333, 0.6667, 0.1877], ["C", 0.3333, 0.1667, 0.1877], ["C", 0.5, 0.5, 0.1877], ["C", 0.6667, 0.8333, 0.1877], ["C", 0.5, 1.0, 0.1877], ["C", 0.6667, 0.3333, 0.1877], ["C", 0.8333, 0.6667, 0.1877], ["C", 0.8333, 0.1667, 0.1877], ["Si", 1.0, 0.5, 0.2311], ["Si", 0.1667, 0.8333, 0.2311], ["Si", 0.0, 0.0, 0.2311], ["Si", 0.1667, 0.3333, 0.2311], ["Si", 0.3333, 0.6667, 0.2311], ["Si", 0.3333, 0.1667, 0.2311], ["Si", 0.5, 0.5, 0.2311], ["Si", 0.6667, 0.8333, 0.2311], ["Si", 0.5, 1.0, 0.2311], ["Si", 0.6667, 0.3333, 0.2311], ["Si", 0.8333, 0.6667, 0.2311], ["Si", 0.8333, 0.1667, 0.2311], ["C", 0.1667, 0.6667, 0.2456], ["C", 0.3333, 0.0, 0.2456], ["C", 0.1667, 0.1667, 0.2456], ["C", 0.3333, 0.5, 0.2456], ["C", 0.5, 0.8333, 0.2456], ["C", 0.5, 0.3333, 0.2456], ["C", 0.6667, 0.6667, 0.2456], ["C", 0.8333, 0.0, 0.2456], ["C", 0.6667, 0.1667, 0.2456], ["C", 0.8333, 0.5, 0.2456], ["C", 0.0, 0.8333, 0.2456], ["C", 0.0, 0.3333, 0.2456], ["H", 0.1667, 0.6667, 0.2702], ["H", 0.3333, 0.0, 0.2702], ["H", 0.1667, 0.1667, 0.2702], ["H", 0.3333, 0.5, 0.2702], ["H", 0.5, 0.8333, 0.2702], ["H", 0.5, 0.3333, 0.2702], ["H", 0.6667, 0.6667, 0.2702], ["H", 0.8333, 0.0, 0.2702], ["H", 0.6667, 0.1667, 0.2702], ["H", 0.8333, 0.5, 0.2702], ["H", 0.0, 0.8333, 0.2702], ["H", 0.0, 0.3333, 0.2702], ["Zr", 0.2165, 0.7445, 0.8228], ["O", 0.7161, 0.9395, 0.7789], ["O", 0.3394, 0.0284, 0.7208], ["O", 0.3448, 0.4869, 0.7228], ["O", 0.4738, 0.031, 0.7816], ["O", 0.8589, 0.5333, 0.7294], ["O", 0.8058, 0.2442, 0.7882], ["O", 0.3619, 0.8895, 0.9045], ["O", 0.1646, 0.8345, 0.7836], ["O", 0.9441, 0.022, 0.8572], ["Zr", 0.4683, 0.6403, 0.9339], ["Zr", 0.6575, 0.9926, 0.6982], ["O", 0.1752, 0.3374, 0.8749], ["O", 0.2702, 0.5661, 0.9106], ["O", 0.1629, 0.0046, 0.9132], ["Zr", 0.9731, 0.6284, 0.6911], ["O", 0.1407, 0.7468, 0.7256], ["Zr", 0.5173, 0.2104, 0.6978], ["O", 0.0191, 0.0146, 0.6688], ["O", 0.9701, 0.8456, 0.732], ["O", 0.7429, 0.7237, 0.8417], ["O", 0.8246, 0.1574, 0.9637], ["O", 0.6639, 0.8422, 0.9605], ["Zr", 0.1463, 0.973, 0.7015], ["O", 0.1722, 0.3497, 0.9614], ["Zr", 0.7666, 0.8195, 0.7529], ["O", 0.6927, 0.0169, 0.9029], ["O", 0.347, 0.9311, 0.8416], ["O", 0.3345, 0.725, 0.7814], ["O", 0.6702, 0.1801, 0.7216], ["O", 0.6657, 0.3456, 0.9627], ["Zr", 0.3482, 0.8732, 0.7493], ["O", 0.9733, 0.9874, 0.9625], ["Zr", 0.0817, 0.4024, 0.9255], ["O", 0.0481, 0.6611, 0.8487], ["Ta", 0.9972, 0.6966, 0.7616], ["O", 0.1635, 0.8614, 0.9612], ["O", 0.4735, 0.8316, 0.7203], ["O", 0.9438, 0.4143, 0.8919], ["O", 0.6597, 0.3403, 0.6664], ["O", 0.1431, 0.8289, 0.6677], ["Zr", 0.0067, 0.1973, 0.6972], ["O", 0.9805, 0.7058, 0.9042], ["O", 0.2686, 0.3937, 0.7789], ["O", 0.6377, 0.7081, 0.7199], ["O", 0.2823, 0.1606, 0.8474], ["Ta", 0.3138, 0.2956, 0.7479], ["O", 0.9962, 0.5358, 0.7776], ["Zr", 0.4099, 0.1599, 0.8145], ["O", 0.3571, 0.1767, 0.9606], ["O", 0.5899, 0.6468, 0.7817], ["O", 0.4851, 0.165, 0.907], ["O", 0.8424, 0.6672, 0.6662], ["Zr", 0.6551, 0.0583, 0.8028], ["Ta", 0.9867, 0.8336, 0.9331], ["Zr", 0.1269, 0.1332, 0.8775], ["O", 0.7722, 0.492, 0.8392], ["O", 0.8361, 0.6907, 0.7829], ["O", 0.586, 0.168, 0.8387], ["O", 0.1498, 0.3248, 0.6659], ["O", 0.5195, 0.5123, 0.9627], ["Ta", 0.8888, 0.5391, 0.8763], ["O", 0.3307, 0.1526, 0.6686], ["O", 0.3545, 0.6807, 0.964], ["O", 0.0125, 0.4878, 0.9597], ["O", 0.1595, 0.1642, 0.7215], ["Ta", 0.4621, 0.6312, 0.6968], ["O", 0.2956, 0.1576, 0.7758], ["Ta", 0.8206, 0.0274, 0.9337], ["Ta", 0.3433, 0.0075, 0.9329], ["O", 0.8316, 0.1539, 0.6673], ["Zr", 0.8525, 0.3484, 0.7496], ["O", 0.4956, 0.5193, 0.6671], ["O", 0.3402, 0.6637, 0.6675], ["O", 0.4379, 0.4505, 0.9081], ["O", 0.9929, 0.1719, 0.9157], ["Ta", 0.6706, 0.5579, 0.8143], ["Zr", 0.3617, 0.5193, 0.8712], ["O", 0.9962, 0.4944, 0.6653], ["O", 0.9978, 0.3344, 0.7265], ["Zr", 0.5548, 0.3683, 0.9282], ["O", 0.832, 0.0147, 0.7205], ["O", 0.5546, 0.3637, 0.7995], ["O", 0.544, 0.721, 0.8912], ["O", 0.4873, 0.3341, 0.7283], ["O", 0.4802, 0.516, 0.8338], ["O", 0.6435, 0.8373, 0.6672], ["O", 0.5187, 0.029, 0.6678], ["Zr", 0.7396, 0.8674, 0.8676], ["Zr", 0.3915, 0.5817, 0.797], ["O", 0.7159, 0.4796, 0.9005], ["O", 0.86, 0.6925, 0.9625], ["O", 0.3026, 0.6199, 0.837], ["O", 0.6252, 0.9437, 0.8438], ["O", 0.4719, 0.9969, 0.9626], ["Zr", 0.5199, 0.0209, 0.8729], ["O", 0.8474, 0.8715, 0.9118]]}, "structure_after_r2scan": {"lattice_angstrom": [[9.228, 5.328, 0.0], [-9.228, 5.328, 0.0], [0.0, 0.0, 43.575]], "sites_fractional": [["Si", 0.9966, 0.4942, 0.6277], ["Si", 0.1612, 0.8284, 0.6293], ["Si", 0.0007, 0.9986, 0.6299], ["Si", 0.1637, 0.33, 0.6288], ["Si", 0.3317, 0.663, 0.6298], ["Si", 0.3302, 0.1621, 0.6303], ["Si", 0.4968, 0.4982, 0.6289], ["Si", 0.6614, 0.8299, 0.6292], ["Si", 0.5001, 0.0002, 0.6298], ["Si", 0.665, 0.3326, 0.629], ["Si", 0.8309, 0.6639, 0.6287], ["Si", 0.8307, 0.1622, 0.6291], ["C", 0.165, 0.6639, 0.6154], ["C", 0.3306, 0.9959, 0.6158], ["C", 0.1661, 0.1643, 0.6149], ["C", 0.3304, 0.4972, 0.6146], ["C", 0.4967, 0.8321, 0.6149], ["C", 0.4965, 0.3305, 0.6154], ["C", 0.6644, 0.6647, 0.615], ["C", 0.8319, 0.9961, 0.6155], ["C", 0.6661, 0.1657, 0.6148], ["C", 0.8312, 0.4977, 0.6141], ["C", 0.9978, 0.8319, 0.6147], ["C", 0.9967, 0.3286, 0.6143], ["Si", 0.1668, 0.6666, 0.5715], ["Si", 0.3328, 0.999, 0.5717], ["Si", 0.1669, 0.1662, 0.5715], ["Si", 0.3327, 0.4994, 0.5713], ["Si", 0.4991, 0.8332, 0.5715], ["Si", 0.4988, 0.3327, 0.5716], ["Si", 0.6663, 0.6664, 0.5714], ["Si", 0.8332, 0.9991, 0.5716], ["Si", 0.6668, 0.1665, 0.5714], ["Si", 0.8327, 0.4993, 0.571], ["Si", 0.9996, 0.8334, 0.5713], ["Si", 0.999, 0.3321, 0.5711], ["C", 0.1667, 0.5, 0.5568], ["C", 0.3333, 0.8333, 0.5568], ["C", 0.1667, 1.0, 0.5568], ["C", 0.3333, 0.3333, 0.5568], ["C", 0.5, 0.6667, 0.5568], ["C", 0.5, 0.1667, 0.5568], ["C", 0.6667, 0.5, 0.5568], ["C", 0.8333, 0.8333, 0.5568], ["C", 0.6667, 1.0, 0.5568], ["C", 0.8333, 0.3333, 0.5568], ["C", 0.0, 0.6667, 0.5568], ["C", 0.0, 0.1667, 0.5568], ["Si", 0.1667, 0.5, 0.5133], ["Si", 0.3333, 0.8333, 0.5133], ["Si", 0.1667, 1.0, 0.5133], ["Si", 0.3333, 0.3333, 0.5133], ["Si", 0.5, 0.6667, 0.5133], ["Si", 0.5, 0.1667, 0.5133], ["Si", 0.6667, 0.5, 0.5133], ["Si", 0.8333, 0.8333, 0.5133], ["Si", 0.6667, 1.0, 0.5133], ["Si", 0.8333, 0.3333, 0.5133], ["Si", 0.0, 0.6667, 0.5133], ["Si", 0.0, 0.1667, 0.5133], ["C", 0.1667, 0.6667, 0.4989], ["C", 0.3333, 0.0, 0.4989], ["C", 0.1667, 0.1667, 0.4989], ["C", 0.3333, 0.5, 0.4989], ["C", 0.5, 0.8333, 0.4989], ["C", 0.5, 0.3333, 0.4989], ["C", 0.6667, 0.6667, 0.4989], ["C", 0.8333, 0.0, 0.4989], ["C", 0.6667, 0.1667, 0.4989], ["C", 0.8333, 0.5, 0.4989], ["C", 0.0, 0.8333, 0.4989], ["C", 0.0, 0.3333, 0.4989], ["Si", 0.1667, 0.6667, 0.4555], ["Si", 0.3333, 0.0, 0.4555], ["Si", 0.1667, 0.1667, 0.4555], ["Si", 0.3333, 0.5, 0.4555], ["Si", 0.5, 0.8333, 0.4555], ["Si", 0.5, 0.3333, 0.4555], ["Si", 0.6667, 0.6667, 0.4555], ["Si", 0.8333, 0.0, 0.4555], ["Si", 0.6667, 0.1667, 0.4555], ["Si", 0.8333, 0.5, 0.4555], ["Si", 0.0, 0.8333, 0.4555], ["Si", 0.0, 0.3333, 0.4555], ["C", 1.0, 0.5, 0.4412], ["C", 0.1667, 0.8333, 0.4412], ["C", 0.0, 0.0, 0.4412], ["C", 0.1667, 0.3333, 0.4412], ["C", 0.3333, 0.6667, 0.4412], ["C", 0.3333, 0.1667, 0.4412], ["C", 0.5, 0.5, 0.4412], ["C", 0.6667, 0.8333, 0.4412], ["C", 0.5, 1.0, 0.4412], ["C", 0.6667, 0.3333, 0.4412], ["C", 0.8333, 0.6667, 0.4412], ["C", 0.8333, 0.1667, 0.4412], ["Si", 1.0, 0.5, 0.3978], ["Si", 0.1667, 0.8333, 0.3978], ["Si", 0.0, 0.0, 0.3978], ["Si", 0.1667, 0.3333, 0.3978], ["Si", 0.3333, 0.6667, 0.3978], ["Si", 0.3333, 0.1667, 0.3978], ["Si", 0.5, 0.5, 0.3978], ["Si", 0.6667, 0.8333, 0.3978], ["Si", 0.5, 1.0, 0.3978], ["Si", 0.6667, 0.3333, 0.3978], ["Si", 0.8333, 0.6667, 0.3978], ["Si", 0.8333, 0.1667, 0.3978], ["C", 0.1667, 0.6667, 0.3833], ["C", 0.3333, 0.0, 0.3833], ["C", 0.1667, 0.1667, 0.3833], ["C", 0.3333, 0.5, 0.3833], ["C", 0.5, 0.8333, 0.3833], ["C", 0.5, 0.3333, 0.3833], ["C", 0.6667, 0.6667, 0.3833], ["C", 0.8333, 0.0, 0.3833], ["C", 0.6667, 0.1667, 0.3833], ["C", 0.8333, 0.5, 0.3833], ["C", 0.0, 0.8333, 0.3833], ["C", 0.0, 0.3333, 0.3833], ["H", 0.1667, 0.6667, 0.3587], ["H", 0.3333, 0.0, 0.3587], ["H", 0.1667, 0.1667, 0.3587], ["H", 0.3333, 0.5, 0.3587], ["H", 0.5, 0.8333, 0.3587], ["H", 0.5, 0.3333, 0.3587], ["H", 0.6667, 0.6667, 0.3587], ["H", 0.8333, 0.0, 0.3587], ["H", 0.6667, 0.1667, 0.3587], ["H", 0.8333, 0.5, 0.3587], ["H", 0.0, 0.8333, 0.3587], ["H", 0.0, 0.3333, 0.3587], ["Si", 0.0013, 0.4989, 0.9982], ["Si", 0.1667, 0.8364, 0.0004], ["Si", 0.9983, 0.0003, 0.9999], ["Si", 0.1715, 0.3394, 0.9985], ["Si", 0.3371, 0.6703, 0.0003], ["Si", 0.3381, 0.1694, 0.9982], ["Si", 0.5039, 0.5013, 0.0], ["Si", 0.6686, 0.8385, 0.9999], ["Si", 0.4973, 0.9998, 0.0], ["Si", 0.6685, 0.3362, 0.9992], ["Si", 0.8373, 0.669, 0.0006], ["Si", 0.8362, 0.1698, 0.0006], ["C", 0.1672, 0.6684, 0.013], ["C", 0.3329, 0.002, 0.0144], ["C", 0.169, 0.1689, 0.012], ["C", 0.3372, 0.5027, 0.0143], ["C", 0.5021, 0.8367, 0.0147], ["C", 0.5015, 0.3347, 0.0142], ["C", 0.6695, 0.6701, 0.0135], ["C", 0.8349, 0.003, 0.0148], ["C", 0.6672, 0.1677, 0.0132], ["C", 0.8361, 0.5014, 0.0137], ["C", 0.0017, 0.8362, 0.0149], ["C", 0.003, 0.3352, 0.0141], ["Si", 0.1663, 0.6667, 0.0572], ["Si", 0.333, 0.0004, 0.0577], ["Si", 0.1672, 0.1671, 0.0568], ["Si", 0.3339, 0.5001, 0.0575], ["Si", 0.5005, 0.834, 0.0578], ["Si", 0.4998, 0.3333, 0.0575], ["Si", 0.6669, 0.6672, 0.0574], ["Si", 0.8336, 0.0005, 0.0579], ["Si", 0.6666, 0.1667, 0.0573], ["Si", 0.8339, 0.5, 0.0573], ["Si", 0.0004, 0.8339, 0.058], ["Si", 0.0006, 0.3337, 0.0574], ["C", 0.1667, 0.5, 0.0721], ["C", 0.3333, 0.8333, 0.0721], ["C", 0.1667, 1.0, 0.0721], ["C", 0.3333, 0.3333, 0.0721], ["C", 0.5, 0.6667, 0.0721], ["C", 0.5, 0.1667, 0.0721], ["C", 0.6667, 0.5, 0.0721], ["C", 0.8333, 0.8333, 0.0721], ["C", 0.6667, 1.0, 0.0721], ["C", 0.8333, 0.3333, 0.0721], ["C", 0.0, 0.6667, 0.0721], ["C", 0.0, 0.1667, 0.0721], ["Si", 0.1667, 0.5, 0.1156], ["Si", 0.3333, 0.8333, 0.1156], ["Si", 0.1667, 1.0, 0.1156], ["Si", 0.3333, 0.3333, 0.1156], ["Si", 0.5, 0.6667, 0.1156], ["Si", 0.5, 0.1667, 0.1156], ["Si", 0.6667, 0.5, 0.1156], ["Si", 0.8333, 0.8333, 0.1156], ["Si", 0.6667, 1.0, 0.1156], ["Si", 0.8333, 0.3333, 0.1156], ["Si", 0.0, 0.6667, 0.1156], ["Si", 0.0, 0.1667, 0.1156], ["C", 0.1667, 0.6667, 0.13], ["C", 0.3333, 0.0, 0.13], ["C", 0.1667, 0.1667, 0.13], ["C", 0.3333, 0.5, 0.13], ["C", 0.5, 0.8333, 0.13], ["C", 0.5, 0.3333, 0.13], ["C", 0.6667, 0.6667, 0.13], ["C", 0.8333, 0.0, 0.13], ["C", 0.6667, 0.1667, 0.13], ["C", 0.8333, 0.5, 0.13], ["C", 0.0, 0.8333, 0.13], ["C", 0.0, 0.3333, 0.13], ["Si", 0.1667, 0.6667, 0.1734], ["Si", 0.3333, 0.0, 0.1734], ["Si", 0.1667, 0.1667, 0.1734], ["Si", 0.3333, 0.5, 0.1734], ["Si", 0.5, 0.8333, 0.1734], ["Si", 0.5, 0.3333, 0.1734], ["Si", 0.6667, 0.6667, 0.1734], ["Si", 0.8333, 0.0, 0.1734], ["Si", 0.6667, 0.1667, 0.1734], ["Si", 0.8333, 0.5, 0.1734], ["Si", 0.0, 0.8333, 0.1734], ["Si", 0.0, 0.3333, 0.1734], ["C", 1.0, 0.5, 0.1877], ["C", 0.1667, 0.8333, 0.1877], ["C", 0.0, 0.0, 0.1877], ["C", 0.1667, 0.3333, 0.1877], ["C", 0.3333, 0.6667, 0.1877], ["C", 0.3333, 0.1667, 0.1877], ["C", 0.5, 0.5, 0.1877], ["C", 0.6667, 0.8333, 0.1877], ["C", 0.5, 1.0, 0.1877], ["C", 0.6667, 0.3333, 0.1877], ["C", 0.8333, 0.6667, 0.1877], ["C", 0.8333, 0.1667, 0.1877], ["Si", 1.0, 0.5, 0.2311], ["Si", 0.1667, 0.8333, 0.2311], ["Si", 0.0, 0.0, 0.2311], ["Si", 0.1667, 0.3333, 0.2311], ["Si", 0.3333, 0.6667, 0.2311], ["Si", 0.3333, 0.1667, 0.2311], ["Si", 0.5, 0.5, 0.2311], ["Si", 0.6667, 0.8333, 0.2311], ["Si", 0.5, 1.0, 0.2311], ["Si", 0.6667, 0.3333, 0.2311], ["Si", 0.8333, 0.6667, 0.2311], ["Si", 0.8333, 0.1667, 0.2311], ["C", 0.1667, 0.6667, 0.2456], ["C", 0.3333, 0.0, 0.2456], ["C", 0.1667, 0.1667, 0.2456], ["C", 0.3333, 0.5, 0.2456], ["C", 0.5, 0.8333, 0.2456], ["C", 0.5, 0.3333, 0.2456], ["C", 0.6667, 0.6667, 0.2456], ["C", 0.8333, 0.0, 0.2456], ["C", 0.6667, 0.1667, 0.2456], ["C", 0.8333, 0.5, 0.2456], ["C", 0.0, 0.8333, 0.2456], ["C", 0.0, 0.3333, 0.2456], ["H", 0.1667, 0.6667, 0.2702], ["H", 0.3333, 0.0, 0.2702], ["H", 0.1667, 0.1667, 0.2702], ["H", 0.3333, 0.5, 0.2702], ["H", 0.5, 0.8333, 0.2702], ["H", 0.5, 0.3333, 0.2702], ["H", 0.6667, 0.6667, 0.2702], ["H", 0.8333, 0.0, 0.2702], ["H", 0.6667, 0.1667, 0.2702], ["H", 0.8333, 0.5, 0.2702], ["H", 0.0, 0.8333, 0.2702], ["H", 0.0, 0.3333, 0.2702], ["Zr", 0.2077, 0.7182, 0.823], ["O", 0.7044, 0.9097, 0.7783], ["O", 0.3318, 0.0076, 0.7196], ["O", 0.3421, 0.4707, 0.7225], ["O", 0.47, 0.0074, 0.7813], ["O", 0.8532, 0.5119, 0.7299], ["O", 0.7975, 0.2129, 0.7877], ["O", 0.3566, 0.8726, 0.905], ["O", 0.1584, 0.8114, 0.7842], ["O", 0.9284, 0.9821, 0.8575], ["Zr", 0.4134, 0.5842, 0.9326], ["Zr", 0.6557, 0.9787, 0.6981], ["O", 0.164, 0.2985, 0.8626], ["O", 0.2283, 0.5142, 0.9072], ["O", 0.1598, 0.9879, 0.913], ["Zr", 0.9643, 0.6182, 0.692], ["O", 0.1369, 0.7156, 0.7269], ["Zr", 0.514, 0.1954, 0.6969], ["O", 0.0168, 0.0081, 0.6682], ["O", 0.968, 0.8198, 0.7296], ["O", 0.7325, 0.6902, 0.8436], ["O", 0.8444, 0.1675, 0.9621], ["O", 0.6758, 0.8578, 0.9622], ["Zr", 0.142, 0.9636, 0.7003], ["O", 0.1818, 0.3605, 0.9612], ["Zr", 0.7631, 0.798, 0.7521], ["O", 0.6856, 0.9946, 0.9031], ["O", 0.3473, 0.9002, 0.8414], ["O", 0.3298, 0.7044, 0.7805], ["O", 0.6655, 0.164, 0.7214], ["O", 0.6642, 0.3407, 0.9621], ["Zr", 0.3407, 0.8516, 0.7485], ["O", 0.9752, 0.9812, 0.9621], ["Zr", 0.043, 0.3721, 0.9288], ["O", 0.0414, 0.641, 0.8499], ["Ta", 0.993, 0.6713, 0.762], ["O", 0.1612, 0.8518, 0.9614], ["O", 0.4703, 0.8153, 0.7197], ["O", 0.9191, 0.3913, 0.8931], ["O", 0.6565, 0.3308, 0.6665], ["O", 0.1393, 0.8192, 0.6678], ["Zr", 0.0048, 0.1878, 0.6966], ["O", 0.9663, 0.6894, 0.9044], ["O", 0.2629, 0.3713, 0.7784], ["O", 0.6342, 0.6922, 0.719], ["O", 0.2706, 0.1157, 0.8462], ["Ta", 0.3104, 0.2748, 0.7481], ["O", 0.9849, 0.5103, 0.7791], ["Zr", 0.4051, 0.1318, 0.8135], ["O", 0.3557, 0.1683, 0.9602], ["O", 0.5847, 0.6197, 0.7804], ["O", 0.4833, 0.1493, 0.907], ["O", 0.8389, 0.6599, 0.6662], ["Zr", 0.648, 0.0297, 0.8034], ["Ta", 0.9843, 0.8205, 0.9337], ["Zr", 0.1165, 0.1043, 0.875], ["O", 0.7662, 0.4659, 0.8381], ["O", 0.8334, 0.6733, 0.7827], ["O", 0.5801, 0.1399, 0.8383], ["O", 0.1476, 0.3188, 0.6659], ["O", 0.5101, 0.4999, 0.9617], ["Ta", 0.8747, 0.5214, 0.876], ["O", 0.329, 0.1454, 0.6683], ["O", 0.3521, 0.6773, 0.9633], ["O", 0.0032, 0.4846, 0.9609], ["O", 0.1548, 0.1502, 0.7212], ["Ta", 0.4565, 0.6168, 0.6965], ["O", 0.2891, 0.1324, 0.775], ["Ta", 0.8158, 0.0117, 0.9341], ["Ta", 0.3406, 0.9948, 0.9329], ["O", 0.8294, 0.1464, 0.6674], ["Zr", 0.8432, 0.3238, 0.7499], ["O", 0.4932, 0.509, 0.6667], ["O", 0.3381, 0.6543, 0.6674], ["O", 0.3991, 0.3983, 0.9068], ["O", 0.9901, 0.16, 0.9142], ["Ta", 0.6634, 0.535, 0.8137], ["Zr", 0.3408, 0.4793, 0.8685], ["O", 0.9932, 0.4912, 0.6654], ["O", 0.9932, 0.3175, 0.7272], ["Zr", 0.5443, 0.3519, 0.9281], ["O", 0.8298, 0.9992, 0.7198], ["O", 0.5479, 0.3392, 0.7995], ["O", 0.5215, 0.6809, 0.8933], ["O", 0.4839, 0.3154, 0.7285], ["O", 0.4725, 0.4925, 0.8324], ["O", 0.6426, 0.8283, 0.6668], ["O", 0.5167, 0.0188, 0.6678], ["Zr", 0.7247, 0.8323, 0.8699], ["Zr", 0.3866, 0.562, 0.7954], ["O", 0.699, 0.4691, 0.899], ["O", 0.8576, 0.683, 0.963], ["O", 0.2932, 0.5922, 0.8354], ["O", 0.6194, 0.9145, 0.8449], ["O", 0.4713, 0.9902, 0.9626], ["Zr", 0.5161, 0.9973, 0.8734], ["O", 0.8409, 0.8564, 0.9132]]}, "definitions": "The barrier for holes is the channel's valence edge less the insulator's, and that for electrons is the insulator's conduction edge less the channel's. By our own rule, the glass's valence edge passes over one filled level for every 20 anions, which in oxides usually puts it 0.2 to 0.7 eV under the highest, and with nitrogen can put it further. Its conduction edge passes over up to as many empty levels that are spread over fewer than ten atoms.", "run_times": ["r²SCAN and HSE06 on the channel's crystal (8 atoms): 8 s on 16 vCPUs (Intel Xeon).", "melt, quench and vibrations of the glass with PET-MAD, 6 runs (104 atoms): 2,234 to 3,612 s each on 4 vCPUs (AMD EPYC).", "r²SCAN relaxation of the glass in the DFT code, 6 runs (104 atoms): 154 to 640 s each on 16 vCPUs (AMD EPYC, Intel Xeon).", "levels of the glass in the DFT code, once with HSE06 and twice with dielectric-dependent PBE0, 6 runs (104 atoms): 223 to 588 s each on 16 vCPUs (AMD EPYC, Intel Xeon).", "melt and quench of the insulator on the channel with PET-MAD, 10 runs (265 atoms): 1,071 to 1,588 s each on 16 vCPUs (AMD EPYC, Intel Xeon).", "r²SCAN relaxation of the stack in the DFT code, 10 runs (361 atoms): 168 to 583 s each on 16 vCPUs (Intel Xeon)."]}